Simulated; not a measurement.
{"material": "amorphous Sb₁₈Se₈₂", "nominal_atomic_percent": {"Sb": 18.0, "Se": 82.0}, "how_its_cells_were_made": "A learned potential (a NEP) cooled 6 melts of about 100 atoms (starting temperature 1200 K) at 0.7 K/ps, under 0.3 GPa, and another, PET-MAD, annealed them. VASP, in r²SCAN+rVV10 without spin, then relaxed each glass's atoms and volume at 0 K. The melts were cooled under a load, which was chosen to bring six trial glasses near their measured densities. So fast a quench leaves more disorder than a real glass has, and the composition may really crystallise or unmix.", "cell": "Number 2 of 6. One cell's values scatter about the glass's.", "atoms_in_the_cell": {"Sb": 18, "Se": 82}, "structure": {"method": "A learned potential's quench, last relaxed in r²SCAN+rVV10 by our DFT code.", "cubic_cell_side_angstrom": 14.461, "positions_angstrom": {"Sb": [[1.36, 12.5, 5.82], [6.93, 6.22, 1.04], [11.11, 0.95, 11.05], [0.05, 14.3, 9.77], [8.1, 2.98, 13.58], [11.94, 2.11, 7.29], [3.51, 12.36, 9.22], [5.82, 4.64, 11.02], [2.65, 6.45, 12.55], [13.41, 4.41, 1.64], [1.39, 4.5, 5.0], [8.21, 2.92, 8.5], [5.4, 3.81, 6.92], [11.09, 12.34, 8.81], [5.5, 14.3, 12.39], [4.21, 8.43, 9.4], [9.89, 5.27, 3.0], [1.9, 10.08, 12.09]], "Se": [[13.77, 3.29, 3.93], [8.75, 12.49, 11.58], [14.38, 5.31, 12.68], [4.41, 10.43, 11.37], [12.58, 5.95, 8.1], [7.46, 9.36, 8.9], [0.3, 8.42, 6.61], [6.32, 0.19, 4.47], [8.96, 8.57, 11.88], [7.8, 11.62, 3.54], [10.18, 10.55, 11.5], [3.36, 0.59, 10.98], [10.83, 4.63, 7.22], [13.58, 10.06, 12.4], [12.86, 8.47, 10.96], [3.32, 1.86, 2.61], [8.76, 1.98, 2.65], [11.95, 9.9, 8.48], [7.81, 3.48, 5.97], [9.49, 5.74, 0.49], [7.51, 9.11, 6.6], [10.73, 2.14, 3.91], [7.41, 11.51, 14.24], [2.42, 14.13, 7.47], [10.29, 7.76, 3.73], [7.15, 8.6, 2.1], [0.67, 3.03, 0.17], [12.52, 7.96, 3.05], [0.83, 3.18, 7.21], [0.33, 0.06, 4.51], [4.27, 9.3, 4.82], [3.46, 12.37, 4.15], [12.55, 8.84, 0.82], [2.42, 2.64, 11.66], [11.6, 1.17, 0.35], [4.85, 7.27, 5.87], [9.87, 11.62, 2.53], [7.48, 1.33, 11.62], [5.71, 9.82, 0.82], [2.6, 5.32, 1.27], [9.47, 12.26, 6.7], [9.41, 10.57, 0.42], [2.95, 4.2, 9.95], [3.45, 8.81, 2.56], [5.3, 12.81, 5.54], [9.61, 10.05, 5.99], [1.34, 1.23, 1.53], [11.03, 14.39, 4.76], [12.85, 2.38, 9.77], [3.9, 12.52, 0.29], [0.83, 11.4, 1.39], [0.6, 6.37, 2.09], [6.46, 5.56, 8.64], [7.19, 12.58, 9.95], [12.89, 13.64, 11.74], [5.54, 3.49, 14.17], [3.47, 10.31, 7.64], [1.82, 12.39, 13.82], [12.99, 11.13, 1.19], [2.82, 2.18, 4.88], [3.02, 6.66, 7.23], [13.1, 10.07, 6.4], [7.34, 5.41, 3.48], [11.31, 2.72, 13.03], [13.64, 6.49, 5.83], [12.36, 6.42, 12.35], [6.75, 13.46, 2.44], [0.82, 4.74, 8.95], [8.28, 4.9, 11.84], [8.89, 7.59, 9.78], [5.86, 1.75, 8.43], [1.75, 7.9, 10.42], [9.53, 0.37, 1.04], [13.12, 13.54, 7.66], [12.86, 13.52, 3.56], [11.27, 5.44, 10.54], [5.27, 6.98, 12.01], [4.03, 6.51, 2.74], [9.73, 0.83, 7.85], [1.08, 11.72, 9.93], [5.03, 1.19, 0.11], [2.29, 8.46, 14.11]]}}, "density": {"method": "The volume that VASP's r²SCAN+rVV10 gave after the learned potential's quench.", "known_error": "It was about 4% under the measured density in 32 chalcogenide glasses and films.", "g_per_cm3": 4.76}, "thermal_conductivity": {"method": "Calculated by the harmonic theory of Allen and Feldman, in r²SCAN+rVV10 without spin, by our plane-wave PAW DFT code. That relaxed the cell's atoms again at its volume, to 0.003 eV/Å, and found its force constants by perturbation theory, at 300 eV and Γ. They were interpolated to 4×4×4 wavevectors. The long-ranged forces of the Born charges are left out in this cell, where the filled and empty levels at that k-point, which may be a defect's, lie within 0.5 eV, and the levels there are smeared by 0.05 eV. A mode's diffusivity sums its couplings to the others by the heat flux, and we gave that sum's delta function a Gaussian's standard deviation of 0.33 meV, which is four spacings of the lower half of the modes. The modes have Bose–Einstein statistics, and the structure is frozen at every temperature. Anharmonicity, the long free paths of sound waves, any electrons' heat and a film's interfaces are left out.", "known_error": "It usually reads low, and it failed its check on changes. For about 35 chalcogenide glasses and films at room temperature, it gave a median of about 0.75 of the measured value, and 0.6 to 1.15 for eight in ten. Most bulk selenides read about 0.7, as did Ge₂Sb₂Te₅, the best-measured film, while one laboratory's films and two Te-rich glasses mostly read high. It followed the changes among bulk Ge–Ga–Se glasses, but among like tellurides it did worse than assuming none. Other temperatures are unchecked, and many such glasses soften or crystallise below 600 K.", "at_300_k_w_per_m_k": 0.145, "along_x_y_and_z_at_300_k_w_per_m_k": [0.14, 0.15, 0.146], "by_temperature_w_per_m_k": {"100 K": 0.135, "150 K": 0.141, "200 K": 0.143, "250 K": 0.144, "300 K": 0.145, "400 K": 0.146, "500 K": 0.146, "600 K": 0.146}}, "run_times": ["r²SCAN+rVV10 relaxation, perturbation theory and Allen–Feldman sums in our DFT code (100 atoms): 1,051 s on 16 vCPUs (AMD EPYC)."]}